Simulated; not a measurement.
{"formula": "CsAsOF4", "space_group": "P2_1/c", "property": "refractive index and optical absorption", "method": {"name": "r²SCAN by independent particles, moved to HSE06's gap, without excitons, local fields, phonons or spin–orbit coupling", "program": "dft", "known_error": "In our tests on 54 crystals with direct gaps over 1.2 eV, it missed the refractive index measured below the gap by 3% on average, while Abbe numbers were about a quarter too high, and absorption near the edge was often only half the measured."}, "notes": ["The onsets share the error of HSE06's gap. In our tests on 19 crystals other than halides to which it gave over 6 eV, HSE06 missed the measured gap, mostly an edge of absorption, by 0.65 eV on average, and was usually too narrow.", "The remaining notes are on the crystal's structure and ground state.", "The gap of a halide in r²SCAN is typically 25 to 35% too narrow, by our tests."], "values": {"refractive_index_at_long_wavelengths": 1.5, "electronic_permittivity": 2.25, "refractive_index_at_589_nm": 1.51, "refractive_index_at_589_nm_by_polarisation": {"at 25° from a": 1.5, "along b": 1.51, "at 19° from c": 1.52}, "birefringence_at_long_wavelengths": 0.023, "birefringence_at_589_nm": 0.024, "abbe_number": 82, "onset_of_direct_absorption_at_1_per_μm_eV": 6.6, "onset_above_band_gap_eV": 0.18, "onset_of_direct_absorption_at_10_per_μm_eV": 7.36, "direct_absorption_at_589_nm_per_μm": 0, "efficiency_of_an_ideal_solar_cell_0.5_μm_thick_by_direct_absorption_percent": 0.0}, "structure": {"cell": {"a": 5.179, "b": 6.489, "c": 14.145, "beta": 96.16}, "sites": [["Cs", "4e", 0.0984, 0.1216, 0.1558], ["As", "4e", 0.4662, 0.609, 0.0779], ["O", "4e", 0.2968, 0.0869, 0.5053], ["F", "4e", 0.2238, 0.6168, 0.1563], ["F", "4e", 0.3009, 0.685, 0.5159], ["F", "4e", 0.3543, 0.2022, 0.854], ["F", "4e", 0.376, 0.5764, 0.8426]], "relaxed_in": "r²SCAN", "starting_structure": "a calculated one from the Materials Project"}, "ground_state": {"method": "r²SCAN", "program": "dft", "energy_above_hull_meV_per_atom": 0, "magnetic_order": "none"}, "notes_on_the_results": {"notes": ["Every transition is moved up by 1.28 eV, which makes the least direct gap 6.45 eV, as in HSE06. The band gap in HSE06 is 6.42 eV, and without phonons nothing is absorbed between the two.", "The transition across r²SCAN's least direct gap, at Γ, is weak: its Kane energy 2|p|²/m is 0.01 eV, as a mean over polarisations. That is summed over the 3 transitions within about 0.03 eV of the lowest. The first transition at that point whose mean Kane energy is 1 eV or more lies 1.68 eV higher.", "Some polarisation reaches 1 per μm at 6.51 eV, and at 6.88 eV all of them do, a spread of 0.37 eV. The first polarisation lies nearly perpendicular to the bc plane and the last along c, 86° apart.", "Up to 13 eV, the mean ε₂, smoothed, has peaks of 0.38 at 7.4 eV, 1.3 at 8.8 eV, 1.2 at 9.2 eV and 0.60 at 10.0 eV."]}, "run_times": {"this_property": ["HSE06 single point with band energies (28 atoms, 18 k-points, bands at 6 k-points): 58 s on 16 vCPUs (AMD EPYC).", "r²SCAN single point with independent-particle optics, 2 runs (28 atoms, 40 k-points): 15 s (1 k-point for the optics, 58 empty bands) and 4.0 min (95 empty bands) on 16 vCPUs (AMD EPYC).", "Together these used 83 vCPU-minutes."]}}